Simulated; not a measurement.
{"formula": "LaRh2GaP", "space_group": "P4/nmm", "property": "Bader charges", "method": {"name": "r²SCAN, with Bader's analysis of the density", "program": "our DFT code", "known_error": "In our tests on over 100 crystals, our DFT code's and VASP's mean charges of an element differed by 0.01 e in the median, and by about 0.3 e at most, in perchlorates, where our DFT code's match a calculation with all the electrons."}, "notes": ["Sites are numbered by element in the order of the structure's list, and are given only where an element's atoms differ by 0.05 e or more.", "A Bader charge is not an oxidation state: in a salt it's usually smaller, and in an alloy it also counts how the atoms share the space.", "Our own script averages the atoms' charges, and gives any maximum of the density on a bond between two like atoms of a non-metal or metalloid to those atoms.", "Electrons between the atoms, as in an electride, count as an atom's unless the density has a maximum there."], "structure": {"origin_choice": 2, "cell": {"a": 4.119, "c": 10.382}, "sites": [["La", "2c", 0.25, 0.25, 0.2481], ["Rh", "2a", 0.75, 0.25, 0], ["Rh", "2c", 0.25, 0.25, 0.6485], ["Ga", "2b", 0.75, 0.25, 0.5], ["P", "2c", 0.25, 0.25, 0.8731]], "relaxed_in": "r²SCAN", "starting_structure": "a calculated one from the Open Quantum Materials Database"}, "values": {"mean_charges_e": {"La": 1.58, "Rh": -0.64, "Ga": 0.16, "P": -0.46}, "charges_of_unlike_sites_e": {"Rh1": -0.27, "Rh2": -1.01}, "mean_basin_volumes_Å3": {"La": 19.8, "Rh": 18.6, "Ga": 15.2, "P": 15.9}}, "ground_state": {"method": "r²SCAN", "program": "our DFT code", "energy_above_hull_meV_per_atom": 51, "magnetic_order": "none"}, "run_times": {"this_property": ["Our DFT code, r²SCAN single point with Bader charges (10 atoms, 486 k-points): 37 s on 4 vCPUs (AMD EPYC)."]}}